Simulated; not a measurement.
{"property": "capture of carriers at a defect's level", "host": "β-Ga₂O₃", "formula": "Ga2O3", "space_group": "C2/m", "defect": "S on a site of O", "symbol": "S_O", "level": "(+2/+1)", "lies_on": "site 1 of O's 3 kinds (3 Ga at a mean 1.91 Å in the crystal)", "series": ["Capture at the levels of S_O in β-Ga₂O₃", "Capture at the (+2/+1) level of S_O in β-Ga₂O₃, alone and with a neighbouring defect", "Capture at the (+2/+1) level of defects on a site of O in β-Ga₂O₃", "Capture at the (+2/+1) level of S on an anion's site, in several hosts"], "method": "Every value is calculated by DFT, and not measured, in our plane-wave PAW DFT code. Each is under its method's name: the screened hybrid HSE06; DD-r²SCAN, which is r²SCAN with a share of 1/ε∞ = 0.265 of unscreened exact exchange; the middle-range hybrid HISS; or plain r²SCAN, whose gap is too narrow. The cell has 170 sites, on r²SCAN's lattice, with one mean-value k-point and smooth cutoffs centred on 510 eV (HSE06 and HISS) and 540 eV (DD-r²SCAN and r²SCAN). Each charge's start came from a search of many sites, shapes and spins in r²SCAN and HSE06, on an earlier build. HSE06 relaxed those starts. To find two states that a downhill path joins, one charge's structure is then given the other charge and relaxed. Each method relaxed both states at those spins, and followed each along the line through the minima, with closed shells kept unpolarised. Lower electronic states were searched for at both minima's structures, and not at the other points. The points take a looser SCF tolerance than the default, which moved a test's energy by under 0.2 meV. Where the carrier leaves its orbital on the defect, the difference of the two curves is extended as a straight line. Levels have Kumagai and Oba's correction (Phys. Rev. B 89, 195205), and count from that method's own band edges. The ions beyond the cell are added, as a second vibration that a point charge displaces, to the relaxation energies, Huang–Rhys factors, light, barriers and cross-sections. Cross-sections follow Alkauskas, Yan and Van de Walle (Phys. Rev. B 90, 075202), on each method's anharmonic curves. All take HSE06's electron–phonon coupling with the bands within 26 meV of the edge, uncorrected for the cell's charge, and a point charge's Sommerfeld factor at HSE06's harmonic mean mass. That analysis is by our own code. There is no spin–orbit coupling, dispersion term, vibrational entropy or narrowing of the gap by vibrations.", "lab_check": {"result": "This kind missed most of the marks that were set before it was compared with measurements. Only its levels passed. The figures are HSE06's, mostly for Si, Ge and GaN, and no gate oxide or silicon nitride was checked.", "levels": "Passed in HSE06 and DD-r²SCAN, and missed in the other two. 55 of 57 were found, and missed by 0.13 eV on average (10% of the gap), and by up to 0.67. DD-r²SCAN's missed by 0.13, HISS's by 0.18 and r²SCAN's by 0.28. Differences within a host missed by 0.14 eV, which is 90% of their mean size, though those over 0.2 eV had the right sign in 93% of pairs. The only three in oxides (Ga₂O₃ and ZnO) were all about 0.4 eV too shallow (34 to 71% of their depth). HSE06's gaps of GaN and AlN are 8% too narrow, and the other hybrids' 5 to 16% too wide. Oxides' gaps may be further off.", "relaxation_energies": "Missed. 20 were too large by 0.17 eV on average (53% of the measured mean), as an offset and not a factor, and the other hybrids' were larger still. In GaN about 0.07 eV of that comes from how the measured ones are defined. Changes within a host were good to 28%, and those over 0.1 eV had the right sign in 96% of pairs. Ten phonon energies were 37% too low, largely as they leave out the ions beyond the cell.", "light": "Missed. All 16 energies were too low, by 0.45 eV on average (17%; DD-r²SCAN's missed by 12% and HISS's by 11%) and by up to 1.3 in ZnO, though changes over 0.2 eV within a host all had the right sign. Ten widths in GaN were within 11% on average, but their order was unreliable.", "cross_sections": "Missed badly. 30 of 44 got a value. The 16 that release under three times their relaxation energy were off by a median factor of 10, and by up to 10⁵. The other 14 were off by a median factor of about 6,000, and by up to 10¹⁰ or more, nearly all too low, as were all 7 at attractive centres.", "barriers": "Missed. The cross-sections' own had a value for only 11, which missed by 0.02 eV on average, or as much as their size. Of the 16 classical barriers on the curves, 8 were under 0.1 eV, and the rest were 0.12 to 2.3 eV. So a high barrier or a small cross-section here doesn't show that the real capture is slow."}, "known_error": "A random sample, of 69 levels of 25 defects, was repeated in HSE06 in a cell about twice as large, at one k-point. In gaps over 2 eV the levels moved by 0.3% of the gap on average, the relaxation energies by 1.5% of their mean and the barriers by 5% of theirs. In narrower gaps those were 1.3%, 7% and 27%, the last mostly in a few cases. Cross-sections typically moved under twofold, but at worst by over 10⁵ (in Ge). By the later, fuller set of those repeats, about one in nine distances between the minima, and one in seven Huang–Rhys factors, moved by 10% or more. Searching 26 crossings in all coordinates changed their barriers by about 20% of their mean, and lowered 5 by over 0.1 eV. In a small cell, VASP's HSE06 repeated 172 sums of the two relaxation energies to 0.3% of their mean in the wider gaps, and to 0.5% in the narrower. In one more it ended in another electronic state, and was 55% higher. A barrier that rests on an extended curve is rough. Searching 61 defects again, with three times the random moves, found a lower state at 7 of their 183 stable charges (4%).", "definitions": "Q is the mass-weighted distance along the straight line from the higher charge's minimum (x = 0) to the lower's (x = 1). A charge's relaxation energy is its energy at the other's structure above its own minimum. Its phonon energy is from the cell's curvature along Q about that minimum, and its Huang–Rhys factor counts the phonons in its relaxation. A barrier on the curves is the least classical energy at which the two states meet, with the carrier at its band's edge. Tunnelling or a crossing off the line can make a real activation energy far lower, and a repulsive centre's field adds to it. Marcus's is (released − λ)²/4λ, for the mean relaxation energy λ, where the two are within twofold. A capture is inverted if it releases more than the final charge's relaxation energy. Light's energies are vertical ones, between the level and that band's edge. They're given where they lie in the gap and both charges keep the carrier on the defect, and don't show that it glows. A width is at half height, for a Gaussian. It takes one vibration along the line for all those in the cell, and so is narrower than they would give wherever soft and stiff ones both take part. A cross-section is for direct capture by many phonons alone, into one final structure, and is the coefficient over √(3kT/m), with the density-of-states mass. It leaves out capture through excited or hydrogen-like states, other vibrations, Auger capture and light, so a real one can be far larger. The carrier is taken to be in its band, though many oxides trap holes by themselves. A host's atom between the sites, with an empty site beside it, has sometimes just swung aside by about 1 Å, with its bonds whole. A small v is a vacancy.", "notes_with_values_in_HSE06_unless_they_name_another_method": ["In this host HSE06 traps a hole with no defect, about 0.24 eV from its band's edge. So a defect binds one only by as much as its level is deeper than that.", "Some of these results are doubtful; see the notes after them."], "band_gap_eV": {"HSE06": 4.21, "DD-r²SCAN": 5.54, "HISS": 5.39, "r²SCAN": 3.02}, "level_above_valence_band_eV": {"HSE06": 2.07, "DD-r²SCAN": 2.63, "HISS": 2.72, "r²SCAN": 0.9}, "distance_between_the_minima_u½Å": {"HSE06": 4.49, "DD-r²SCAN": 5.82, "HISS": 5.92, "r²SCAN": 5.25}, "longest_move_of_an_atom_Å": {"HSE06": 0.69, "DD-r²SCAN": 0.81, "HISS": 0.83, "r²SCAN": 0.77}, "part_of_each_relaxation_energy_from_ions_beyond_the_cell_eV": 0.3, "states": [{"charge": 2, "net_spin_μB": 0, "structure_in_HSE06": "One S lies 0.68 Å from a 3-fold site of O, with 1 O at 1.67 Å and 3 Ga at 2.25 to 2.70 Å. Of the host's other atoms, these have drawn apart: O–Ga from 1.94 to 2.93 Å.", "relaxation_energy_eV": {"HSE06": 2.71, "DD-r²SCAN": 3.14, "HISS": 3.5, "r²SCAN": 1.75}, "phonon_energy_meV": {"HSE06": 63, "DD-r²SCAN": 69, "HISS": 71, "r²SCAN": 62}, "Huang_Rhys_factor": {"HSE06": 42.0, "DD-r²SCAN": 45.0, "HISS": 49.0, "r²SCAN": 27.0}}, {"charge": 1, "net_spin_μB": 1, "structure_in_HSE06": "One S lies 0.47 Å from a 3-fold site of O, with 3 Ga at 2.22 to 2.46 Å and 3 O at 2.55 to 2.84 Å.", "relaxation_is_a_rough_one_from_an_extended_curve_in": "HSE06, DD-r²SCAN, HISS and r²SCAN", "relaxation_energy_eV": {"HSE06": 2.52, "DD-r²SCAN": 2.83, "HISS": 2.91, "r²SCAN": 2.49}, "phonon_energy_meV": {"HSE06": 32, "DD-r²SCAN": 36, "HISS": 37, "r²SCAN": 34}, "Huang_Rhys_factor": {"HSE06": 73.0, "DD-r²SCAN": 74.0, "HISS": 74.0, "r²SCAN": 68.0}}], "electron_capture": {"reaction": "S_O(+2) + e⁻ → S_O(+1)", "centre": "attractive", "energy_released_eV": {"HSE06": 2.14, "DD-r²SCAN": 2.91, "HISS": 2.67, "r²SCAN": 2.12}, "barrier_rests_on_an_extended_curve_in": "HSE06, DD-r²SCAN, HISS and r²SCAN", "barrier_on_the_curves_eV": {"HSE06": 0.03, "DD-r²SCAN": 0.0, "HISS": 0.01, "r²SCAN": 0.03}, "Marcus's_barrier_eV": {"HSE06": 0.02, "DD-r²SCAN": 0.0, "HISS": 0.02, "r²SCAN": 0.0}, "doubts_on_the_cross_section": "An attractive centre often captures much faster through its hydrogen-like states.", "direct_multiphonon_cross_section_at_300_K_cm²": {"HSE06": 7.4e-15, "DD-r²SCAN": 2.5e-14, "HISS": 2.1e-14, "r²SCAN": 1e-14}, "its_range_among_the_hybrids_in_decades": 0.5, "in_HSE06": {"coupling_eV_per_u½Å": 0.0073, "coupling_taken_at": "S_O(+1)", "Sommerfeld_factor_at_300_K": 15.0, "coefficient_at_300_K_cm³_per_s": 1.7e-07, "cross_section_cm²": {"150 K": 1.4e-14, "450 K": 5e-15}, "its_activation_energy_near_300_K_eV": -0.02}}, "hole_capture": {"reaction": "S_O(+1) + h⁺ → S_O(+2)", "centre": "repulsive", "energy_released_eV": {"HSE06": 2.07, "DD-r²SCAN": 2.63, "HISS": 2.72, "r²SCAN": 0.9}, "Marcus's_barrier_eV": {"HSE06": 0.03, "DD-r²SCAN": 0.01, "HISS": 0.02, "r²SCAN": 0.18}, "no_cross_section": "No usable electron–phonon coupling was obtained."}, "agreement_between_methods": {"the_level_lies": {"in the gap's lower half": "HSE06, DD-r²SCAN and r²SCAN", "in the gap's upper half": "HISS"}, "the_lower_barrier_on_the_curves_is": {"the electron's": "HSE06, DD-r²SCAN, HISS and r²SCAN"}, "the_electron's_capture_is": {"not inverted": "HSE06, HISS and r²SCAN", "inverted": "DD-r²SCAN"}, "the_hole's_capture_is": {"not inverted": "HSE06, DD-r²SCAN, HISS and r²SCAN"}, "range_of_λ_among_the_hybrids_as_percent_of_its_mean": 20}, "atoms_in_HSE06": {"orbital_that_takes_the_carrier": "By Löwdin's projections at x = 0.5 and one k-point, which can make like atoms differ, it has 46% on S1 (mostly p) and 29% on O1 (mostly p), and 2% on the half of the atoms that is furthest from the defect.", "bonds_and_near_distances_that_change_most_Å_from_+2_to_+1": ["O1–S1 1.667 → 2.552", "O1–Ga5 2.934 → 2.063", "Ga3–S1 2.701 → 2.458", "Ga4–O1 2.207 → 1.992", "O3–Ga5 1.909 → 2.054", "Ga4–O2 1.958 → 2.035"], "columns": "atom | place at x = 0, in Å from the defect's middle | move to x = 1, in Å | moments at x = 0 and 1, in μB | Bader charges likewise", "nearest_atoms": ["S1 | 0.00 0.00 0.00 | 0.14 -0.15 -0.10 | 0.00 0.51 | 0.00 -0.65", "O1 | -1.39 0.77 0.49 | -0.41 0.42 0.36 | 0.00 0.24 | -1.24 -1.21", "Ga1 | 1.18 -0.21 1.91 | -0.02 -0.02 -0.03 | 0.00 0.01 | 1.88 1.87", "Ga2 | 0.95 1.44 -1.61 | -0.01 -0.01 0.01 | 0.00 0.01 | 1.97 1.97", "Ga3 | 0.90 -1.92 -1.67 | 0.01 0.01 0.04 | 0.00 0.04 | 2.00 1.98", "Ga4 | -2.23 -0.39 2.17 | -0.01 0.10 -0.05 | 0.00 0.00 | 2.05 2.06", "Ga5 | -2.25 2.95 2.26 | 0.06 -0.15 -0.17 | 0.00 0.01 | 2.02 2.05", "O2 | -2.39 -1.79 3.53 | 0.00 0.02 -0.02 | 0.00 0.00 | -1.35 -1.35", "O3 | -2.38 4.36 3.54 | 0.01 -0.05 -0.07 | 0.00 0.00 | -1.35 -1.35"]}, "curves_in_HSE06": {"columns": "x | Q in u½Å | the cell's energy in eV above its own minimum, of S_O(+2) | of S_O(+1). Brackets mark a point that the curve leaves out, as one charge's electrons are changing their state there or before it, and a dash one that wasn't obtained.", "points": ["-0.40 | -1.80 | 2.665 | –", "-0.32 | -1.43 | 1.453 | (3.657)", "-0.23 | -1.02 | 0.636 | (2.832)", "-0.15 | -0.68 | 0.248 | (2.426)", "0.00 | 0.00 | 0.000 | (2.013)", "0.17 | 0.75 | 0.192 | 1.475", "0.33 | 1.50 | 0.620 | 0.923", "0.50 | 2.25 | 1.133 | 0.502", "0.67 | 3.00 | 1.639 | 0.220", "0.83 | 3.75 | 2.074 | 0.057", "1.00 | 4.49 | 2.411 | 0.000", "1.26 | 5.69 | (2.889) | 0.215", "1.42 | 6.38 | (3.411) | 0.694", "1.54 | 6.94 | – | 1.485", "1.66 | 7.44 | – | 2.681"]}, "host_crystal": {"primitive_cell_Å": ["0.0000 3.0398 0.0000", "-1.3888 0.0000 5.6410", "6.1283 -1.5199 0.0022"], "supercell_matrix": [[-2, -2, -1], [-4, 1, 0], [1, -1, -2]], "nearest_image_Å": 12.6, "means_over_directions_in_r²SCAN": {"optical_permittivity": 3.78, "static_permittivity": 11.0, "mean_longitudinal_optical_phonon_meV": 80}, "masses_of_one_band_and_valley_in_HSE06": {"electron": {"density_of_states": 0.27, "harmonic_mean": 0.27}, "hole": {"density_of_states": 3.7, "harmonic_mean": 3.6}}}, "notes_on_the_results": {"notes_with_values_in_HSE06_unless_they_name_another_method": ["At the other charge's structure S_O(+2) has a lower electronic state than the one whose values are given: by 0.27 eV in HSE06 (net spin 2 μB), 0.48 eV in DD-r²SCAN (net spin 2 μB), 0.51 eV in HISS (net spin 2 μB) and 0.14 eV in r²SCAN (net spin 2 μB).", "S_O(+1) is never the lowest charge (a negative U), by at least 0.51 eV: +2 and 0 are equal at 1.56 eV from the valence band's edge.", "In HSE06, DD-r²SCAN, HISS and r²SCAN an atom moves by over 0.6 Å, so one straight vibration describes the change only roughly.", "In r²SCAN the relaxation energy of S_O(+2) is from a calculated point that the curves leave out, where the carrier has partly spread. The extended curve passes above it, at 1.99 eV, since the spreading lowers that point and the extension can overshoot."]}, "run_times": ["HSE06 relaxation and search for lower electronic states in our DFT code, 3 runs (170 atoms): 21 to 37 s each on one H100.", "HSE06 in our DFT code: both charges' relaxations, the points of both curves, and the searches for lower electronic states (170 atoms): 299 s on one H100.", "HSE06 relaxation of the perfect supercell, and band edges in the primitive cell, in our DFT code (170 atoms): 19 s on one H200.", "HSE06 electron–phonon couplings with the band edges in our DFT code (170 atoms): 176 s on one H100.", "DD-r²SCAN in our DFT code: both charges' relaxations, the points of both curves, and the searches for lower electronic states (170 atoms): 341 s on one H100.", "DD-r²SCAN relaxation of the perfect supercell, and band edges in the primitive cell, in our DFT code (170 atoms): 17 s on one H200.", "HISS in our DFT code: both charges' relaxations, the points of both curves, and the searches for lower electronic states (170 atoms): 350 s on one H100.", "HISS relaxation of the perfect supercell, and band edges in the primitive cell, in our DFT code (170 atoms): 51 s on one H200.", "r²SCAN in our DFT code: both charges' relaxations, the points of both curves, and the searches for lower electronic states (170 atoms): 1,187 s on 32 vCPUs (AMD EPYC 9755).", "r²SCAN relaxation of the perfect supercell, and band edges in the primitive cell, in our DFT code (170 atoms): 20 s on 32 vCPUs (AMD EPYC)."]}